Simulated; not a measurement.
{"conductor": "WSi2 (C11b)", "space_group": "I4/mmm (139)", "shape": "a free-standing (110) film", "atoms_in_the_bare_cut's_repeat": "W3Si6", "cover_on_the_upper_face": "O", "nominal_thickness_nm_at_r²SCAN's_lattice": 0.68, "series": ["The (110) films of WSi2 (C11b), with O on the upper face", "Covers on the 0.68 nm (110) film of WSi2 (C11b)"], "about": "The ballistic conductance counts the channels that are open along the current, with the atoms at rest. It's the most that this perfect periodic structure could pass, with ideal contacts, and isn't a resistivity: a real line conducts far less once it's longer than a mean free path, and roughness can scatter its surface's states most.", "method": "Plane-wave PAW DFT in VASP, in r²SCAN, PBEsol, RPBE and PBEsol+SOC, at 450 eV, with the datasets O, Si and W_sv, about 13 Å of vacuum and no dipole correction. The structure is r²SCAN's, and in PBEsol and RPBE it's scaled evenly to that method's own bulk volume, without being relaxed again. PBEsol+SOC adds spin–orbit coupling to PBEsol's converged potential, without further self-consistency. The self-consistent run, which gives the work function, has a Gaussian smearing of 0.06 eV, and k-points that span 60 Å or more. In its fixed potential we took the bands and their slopes at 208 k-points in r²SCAN. Our own script then continued each level linearly across its cell of that mesh, found the chemical potential at 300 K, and averaged the number of open channels over the electrons' energies. The bulk's values are calculated likewise, along the same direction. The nominal thickness is that of a layer that holds the conductor's atoms at the bulk's mean volume for an atom. The adsorption energy is over the bare film and half of a molecule of O2, at 0 K and with no zero-point energy, so a negative one binds. 1 fΩ m² is 10⁻¹⁵ Ω m², and one quantum is 77.5 µS.", "structure_found_by": "It's a flat cut through the crystal. It keeps r²SCAN's bulk lattice along its plane, in the shortest repeat. PBEsol relaxed all its atoms, both as cut and from a shaken start with no symmetry. The shaken one ended no lower, to within 5 meV, so r²SCAN then relaxed the other. Longer repeats and other packings weren't searched, so it needn't be the lowest form, and a real film might reconstruct or break up. One O atom in each repeat was then set on the upper face at 6 places in turn, and the whole film was shaken and relaxed in PBEsol. Those ended up to 0.56 eV apart, and r²SCAN relaxed the lowest, in any symmetry that it nearly had and that cost it no energy. It did the same for the next that was over 0.02 eV higher, and this is the lower of the two. Other coverages, other orders and starts beneath the face weren't tried. The cover has one atom in each repeat of the bare film, or 5.6 per nm². It's perfectly ordered, so it changes the bands but scatters nothing. Its atoms lie 4.5 Å apart, in rows that are 3.9 Å apart and run at 0° to [1-1-1] and 60° to [1-10]. r²SCAN's relaxation has 0.1 eV of smearing, and k-points that span 40 Å or more. With those it also tried a start with parallel moments and one with mixed signs. No moment of 0.1 μB stayed that lowers the cell by 3 meV, so the final runs start with no spin.", "tests": "Our sums gave free electrons' exact conductance within 1% in one, two and three dimensions, but they can miscount at a node or a small gap, usually upwards, unless the mesh there is very fine. Several metals' bulk conductances are within about 1% of those that a second code, our DFT code, gave by another method, and CoSi's and CuAl2's within 3%. A finer mesh moved most tested bulks' by at most about 1%. In seven films, of Cu, Ru, Mo, NiAl, MoP, CoSi and NbAs, a cutoff of 600 eV, 5 Å more vacuum, denser k-points or a finer mesh for the bands moved r²SCAN's conductance by at most 1.1%, its excess energy by 0.4% and its work function by 0.03 eV (0.7%). ", "lab_check": "The conductance hasn't been checked against measurements. The work functions missed our check, on 24 clean faces of ten elements, in films of 1.5 nm or more, against Derry, Kern and Worth's recommended values (as arXiv:1902.07811 quotes them). On average r²SCAN's were 0.28 eV (5.9%) off, PBEsol's 0.20 eV (4.2%) and RPBE's 0.41 eV (8.7%), mostly too low, where our mark was 5%. Their changes between faces were 38 to 43% off, against a mark of 35%, though about 89% had the right sign.", "results": {"r²SCAN": {"ballistic_conductance_along": {"[1-1-1]": {"in_quanta_of_2e2_over_h_per_nm_of_width": 5.85, "per_area_of_the_cross_section_per_fOhm_m2": 0.665, "the_bulk's_per_fOhm_m2": 0.152, "over_the_bulk's": 4.36, "over_the_bare_film's": 0.825, "quanta_with_the_chemical_potential_shifted_by_eV": {"-0.2": 7.24, "-0.1": 7.16, "+0.1": 4.39, "+0.2": 3.65}, "conductivity_over_the_bulk's_if_all_states_had_one_lifetime": 2.08}, "[1-10]": {"in_quanta_of_2e2_over_h_per_nm_of_width": 6.07, "per_area_of_the_cross_section_per_fOhm_m2": 0.689, "the_bulk's_per_fOhm_m2": 0.131, "over_the_bulk's": 5.26, "over_the_bare_film's": 0.867, "quanta_with_the_chemical_potential_shifted_by_eV": {"-0.2": 5.9, "-0.1": 6.86, "+0.1": 4.44, "+0.2": 3.45}, "conductivity_over_the_bulk's_if_all_states_had_one_lifetime": 2.55}}, "density_of_states_at_the_chemical_potential_per_eV_and_atom_of_the_conductor": 0.671, "the_bulk's_density_of_states": 0.0638, "mean_of_the_two_faces'_work_functions_eV": 4.61, "adsorption_energy_eV_per_atom": -3.25}, "PBEsol": {"lengths_scaled_by": 0.9988, "ballistic_conductance_along": {"[1-1-1]": {"in_quanta_of_2e2_over_h_per_nm_of_width": 6.16, "per_area_of_the_cross_section_per_fOhm_m2": 0.701, "the_bulk's_per_fOhm_m2": 0.168, "over_the_bulk's": 4.18, "over_the_bare_film's": 0.834, "quanta_with_the_chemical_potential_shifted_by_eV": {"-0.2": 7.43, "-0.1": 7.37, "+0.1": 4.59, "+0.2": 3.9}, "conductivity_over_the_bulk's_if_all_states_had_one_lifetime": 2.02}, "[1-10]": {"in_quanta_of_2e2_over_h_per_nm_of_width": 6.24, "per_area_of_the_cross_section_per_fOhm_m2": 0.71, "the_bulk's_per_fOhm_m2": 0.138, "over_the_bulk's": 5.17, "over_the_bare_film's": 0.851, "quanta_with_the_chemical_potential_shifted_by_eV": {"-0.2": 6.18, "-0.1": 6.84, "+0.1": 4.53, "+0.2": 3.69}, "conductivity_over_the_bulk's_if_all_states_had_one_lifetime": 2.53}}, "density_of_states_at_the_chemical_potential_per_eV_and_atom_of_the_conductor": 0.729, "the_bulk's_density_of_states": 0.073, "mean_of_the_two_faces'_work_functions_eV": 4.69, "adsorption_energy_eV_per_atom": -3.33}, "RPBE": {"lengths_scaled_by": 1.0097, "ballistic_conductance_along": {"[1-1-1]": {"in_quanta_of_2e2_over_h_per_nm_of_width": 5.96, "per_area_of_the_cross_section_per_fOhm_m2": 0.671, "the_bulk's_per_fOhm_m2": 0.159, "over_the_bulk's": 4.21, "over_the_bare_film's": 0.816, "quanta_with_the_chemical_potential_shifted_by_eV": {"-0.2": 7.19, "-0.1": 7.09, "+0.1": 4.44, "+0.2": 4.15}, "conductivity_over_the_bulk's_if_all_states_had_one_lifetime": 2.06}, "[1-10]": {"in_quanta_of_2e2_over_h_per_nm_of_width": 6.07, "per_area_of_the_cross_section_per_fOhm_m2": 0.683, "the_bulk's_per_fOhm_m2": 0.133, "over_the_bulk's": 5.14, "over_the_bare_film's": 0.83, "quanta_with_the_chemical_potential_shifted_by_eV": {"-0.2": 5.81, "-0.1": 6.55, "+0.1": 4.37, "+0.2": 3.63}, "conductivity_over_the_bulk's_if_all_states_had_one_lifetime": 2.54}}, "density_of_states_at_the_chemical_potential_per_eV_and_atom_of_the_conductor": 0.722, "the_bulk's_density_of_states": 0.0739, "mean_of_the_two_faces'_work_functions_eV": 4.5, "adsorption_energy_eV_per_atom": -2.87}, "PBEsol+SOC": {"lengths_scaled_by": 0.9988, "ballistic_conductance_along": {"[1-1-1]": {"in_quanta_of_2e2_over_h_per_nm_of_width": 5.52, "per_area_of_the_cross_section_per_fOhm_m2": 0.628, "the_bulk's_per_fOhm_m2": 0.164, "over_the_bulk's": 3.84, "over_the_bare_film's": 0.813, "quanta_with_the_chemical_potential_shifted_by_eV": {"-0.2": 6.26, "-0.1": 6.46, "+0.1": 4.27, "+0.2": 3.66}, "conductivity_over_the_bulk's_if_all_states_had_one_lifetime": 1.77}, "[1-10]": {"in_quanta_of_2e2_over_h_per_nm_of_width": 5.83, "per_area_of_the_cross_section_per_fOhm_m2": 0.664, "the_bulk's_per_fOhm_m2": 0.132, "over_the_bulk's": 5.03, "over_the_bare_film's": 0.894, "quanta_with_the_chemical_potential_shifted_by_eV": {"-0.2": 5.53, "-0.1": 6.22, "+0.1": 4.33, "+0.2": 3.47}, "conductivity_over_the_bulk's_if_all_states_had_one_lifetime": 2.24}}, "density_of_states_at_the_chemical_potential_per_eV_and_atom_of_the_conductor": 0.72, "the_bulk's_density_of_states": 0.073}}, "agreement_on_the_conductance_per_area": {"[1-1-1]": {"range_across_methods_as_percent_of_their_mean": 11, "it_is": "above the bulk's in every method"}, "[1-10]": {"range_across_methods_as_percent_of_their_mean": 7, "it_is": "above the bulk's in every method"}}, "inside_the_film": {"about": "In r²SCAN. The shares of the conductance along [1-1-1] weigh each state by its projections on the atoms' spheres, which favour d orbitals.", "layers": 3, "spacings_of_the_top_layers_in_the_bulk_and_here_A": [[2.273, 2.274], [2.273, 2.264]], "the_cover": {"atoms_per_nm2": 5.6, "height_over_the_conductor's_highest_atom_A": 1.1, "bonds_within_1.25_times_its_shortest_A": {"Si": [1.84, 1.84], "W": [2.12]}, "percent_of_the_conductance": 2.6}, "percent_of_the_conductance_by_layer_from_the_top": [["WSi2", 28.1], ["WSi2", 23.3], ["WSi2", 46.1]]}, "structure_in_r²SCAN": {"repeat_A": [[4.5148, 0.0, 0.0], [2.227, 3.9273, 0.0]], "currents'_directions": {"[1-1-1]": [1.0, 0.0, 0.0], "[1-10]": [0.503, -0.864, 0.0]}, "atoms_A": [["Si", 4.407, 2.696, 7.413], ["Si", 2.242, 1.434, 7.413], ["W", -0.046, 0.1, 7.584], ["Si", 1.077, 0.749, 9.712], ["Si", 5.578, 3.371, 9.712], ["W", 3.327, 2.061, 9.777], ["Si", 4.583, 2.481, 12.083], ["Si", 2.342, 1.176, 12.083], ["W", 0.06, -0.08, 11.855], ["O", 3.114, 2.427, 13.186]]}, "run_times": ["r²SCAN relaxation of a bulk crystal, in VASP, 2 runs (3 atoms): 59 to 133 s each on 16 vCPUs (AMD EPYC, Intel Xeon).", "r²SCAN bands of a bulk crystal, in VASP (3 atoms): 1,541 s on 32 vCPUs (Intel Xeon).", "PBEsol relaxation of a bulk crystal, in VASP, 2 runs (3 atoms): 16 to 63 s each on 16 vCPUs (AMD EPYC, Intel Xeon).", "PBEsol bands of a bulk crystal, in VASP (3 atoms): 377 s on 32 vCPUs (Intel Xeon).", "RPBE relaxation of a bulk crystal, in VASP, 2 runs (3 atoms): 25 to 100 s each on 16 vCPUs (AMD EPYC, Intel Xeon).", "RPBE bands of a bulk crystal, in VASP (3 atoms): 729 s on 32 vCPUs (AMD EPYC).", "PBEsol bands with spin–orbit coupling of a bulk crystal, in VASP (3 atoms): 2,118 s on 32 vCPUs (Intel Xeon).", "PBEsol relaxation of a film, in VASP, 10 runs (9 to 10 atoms): 67 to 1,260 s each on 16 vCPUs (AMD EPYC, Intel Xeon).", "r²SCAN relaxation of a film, in VASP, 3 runs (9 to 10 atoms): 307 to 660 s each on 16 vCPUs (AMD EPYC, Intel Xeon).", "r²SCAN single point of a film, in VASP, 7 runs (9 to 10 atoms): 175 to 795 s each on 16 vCPUs (AMD EPYC, Intel Xeon).", "r²SCAN bands of a film, in VASP, 2 runs (9 to 10 atoms): 1,323 to 1,530 s each on 16 vCPUs (AMD EPYC).", "r²SCAN single point of a bulk crystal, in VASP (3 atoms): 194 s on 16 vCPUs (AMD EPYC).", "PBEsol bands of a film, in VASP, 2 runs (9 to 10 atoms): 392 to 437 s each on 16 vCPUs (AMD EPYC).", "PBEsol single point of a bulk crystal, in VASP (3 atoms): 129 s on 16 vCPUs (Intel Xeon).", "RPBE bands of a film, in VASP, 2 runs (9 to 10 atoms): 369 to 667 s each on 16 vCPUs (Intel Xeon).", "RPBE single point of a bulk crystal, in VASP (3 atoms): 82 s on 16 vCPUs (Intel Xeon).", "PBEsol bands with spin–orbit coupling of a film, in VASP, 2 runs (9 to 10 atoms): 1,602 to 2,117 s each on 16 vCPUs (AMD EPYC).", "r²SCAN relaxation of a molecule, in VASP, 2 runs (2 atoms): 24 to 63 s each on 16 vCPUs (AMD EPYC).", "r²SCAN single point of a molecule, in VASP (2 atoms): 34 s on 16 vCPUs (AMD EPYC).", "PBEsol single point of a film, in VASP (9 atoms): 73 s on 16 vCPUs (AMD EPYC).", "PBEsol relaxation of a molecule, in VASP, 2 runs (2 atoms): 14 to 30 s each on 16 vCPUs (AMD EPYC).", "PBEsol single point of a molecule, in VASP (2 atoms): 14 s on 16 vCPUs (AMD EPYC).", "RPBE single point of a film, in VASP (9 atoms): 96 s on 16 vCPUs (AMD EPYC).", "RPBE relaxation of a molecule, in VASP, 2 runs (2 atoms): 17 to 28 s each on 16 vCPUs (AMD EPYC).", "RPBE single point of a molecule, in VASP (2 atoms): 13 s on 16 vCPUs (AMD EPYC)."]}